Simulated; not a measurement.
{"formula": "SrCu2Zn2", "space_group": "I4/mmm", "property": "Bader charges", "method": {"name": "r²SCAN, with Bader's analysis of the density", "program": "our DFT code", "known_error": "In our tests on over 100 crystals, our DFT code's and VASP's mean charges of an element differed by 0.01 e in the median, and by about 0.3 e at most, in perchlorates, where our DFT code's match a calculation with all the electrons."}, "notes": ["A Bader charge is not an oxidation state: in a salt it's usually smaller, and in an alloy it also counts how the atoms share the space.", "Our own script averages the atoms' charges, and gives any maximum of the density on a bond between two like atoms of a non-metal or metalloid to those atoms.", "Electrons between the atoms, as in an electride, count as an atom's unless the density has a maximum there."], "values": {"mean_charges_e": {"Sr": 1.37, "Cu": -0.58, "Zn": -0.11}, "mean_basin_volumes_Å3": {"Sr": 18.6, "Cu": 19.4, "Zn": 17.9}}, "structure": {"cell": {"a": 4.239, "c": 10.375}, "sites": [["Sr", "2a", 0, 0, 0], ["Cu", "4e", 0, 0, 0.3803], ["Zn", "4d", 0, 0.5, 0.25]], "relaxed_in": "r²SCAN", "starting_structure": "a calculated one from the Open Quantum Materials Database"}, "ground_state": {"method": "r²SCAN", "program": "our DFT code", "energy_above_hull_meV_per_atom": 65, "magnetic_order": "none"}, "run_times": {"this_property": ["Our DFT code, r²SCAN single point with Bader charges (5 atoms, 972 k-points): 13 s on 4 vCPUs (AMD EPYC)."]}}